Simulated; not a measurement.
{"formula": "Ba2ZnMoO6", "space_group": "Fm-3m", "property": "orbital make-up of the electronic states", "method": {"name": "r²SCAN, with Löwdin's projections of the states", "program": "our DFT code", "known_error": "In our tests on 61 crystals, our DFT code and VASP agreed within 0.05 eV on a centre and 1 point on a share nine times in ten, but another choice of orbitals often changes a share by 10 to 60% of itself, and typically moves a centre by 0.1 eV, or by 0.3 for an early metal's d and 0.7 for a metal's p."}, "notes": ["Our DFT code projects the states on free atoms' orbitals, made orthogonal by Löwdin's method, and our own script averages over energy, so counts and shares are approximate.", "A shell's centre is the mean energy of the middle 80% of its filled states, over all its element's atoms, and its marks are the means around their 10% and 90% points. Its count includes its share of the bonds, so a formally empty shell has one too.", "What a shell has below the lowest energy that is counted, as in the 2s bands of N, O and F, is left out, so its count can be short.", "In our tests against measurement (in arXiv:1505.05245 and arXiv:2007.11150), r²SCAN put the d states of Zn and Cd 1.6 to 3.2 eV too high.", "Energies are from the valence-band top, and states are counted down to −12 eV, or −17 for Ba 5p and Zn 3d. A shell may have gaps between its marks, so its centre is a mean and needn't be a level. Weight in a distant band can pull a mark far out, and the centre too.", "The shares of the highest filled and the lowest empty state are means over any states that are degenerate with them. Those within 0.3 eV can differ, since a flatter band nearby can outweigh that state.", "The rest of the states lies in shells that aren't named, such as most elements' outer s, or in no orbital, as between the atoms. Most metals' empty p shells aren't projected on, so their neighbours' counts and shares take in part of that weight.", "The empty d shell of Ba is projected on for the shares, and not for the counts.", "The d shell of Ba is wide enough to take in part of the neighbours' states, so its weight in the filled states can be too high.", "These states are calculated without spin–orbit coupling, which would split Ba 5p.", "The remaining notes are on the crystal's structure and ground state.", "The gap in r²SCAN is typically 20 to 30% too narrow, by our tests."], "values": {"filled_shells": {"Ba 5p": {"electrons_per_atom": 5.9, "centre_eV": -10.28, "lower_mark_eV": -10.6, "upper_mark_eV": -8.8}, "Zn 3d": {"electrons_per_atom": 10.0, "centre_eV": -4.31, "lower_mark_eV": -5.2, "upper_mark_eV": -2.2}, "Mo 4d": {"electrons_per_atom": 3.4, "centre_eV": -3.98, "lower_mark_eV": -5.7, "upper_mark_eV": -2.9}, "O 2p": {"electrons_per_atom": 5.1, "centre_eV": -1.97, "lower_mark_eV": -4.8, "upper_mark_eV": -0.4}}, "shares_within_0.3_eV_of_the_valence_band_top_percent": {"O 2p": 91, "Zn 3d": 5, "Ba 5d": 1, "the rest": 2}, "shares_within_0.3_eV_of_the_conduction_band_bottom_percent": {"Mo 4d": 61, "O 2p": 25, "Ba 5d": 9, "the rest": 4}, "shares_of_the_highest_filled_state_percent": {"O 2p": 86, "Zn 3d": 11, "the rest": 2}, "shares_of_the_lowest_empty_state_percent": {"Mo 4d": 64, "O 2p": 19, "Ba 5d": 12, "Zn 3d": 1, "the rest": 4}}, "structure": {"cell": {"a": 8.111}, "sites": [["Ba", "8c", 0.25, 0.25, 0.25], ["Zn", "4a", 0, 0, 0], ["Mo", "4b", 0.5, 0.5, 0.5], ["O", "24e", 0.2626, 0, 0]], "relaxed_in": "r²SCAN", "starting_structure": "a calculated one from the Materials Cloud three-dimensional crystals database, as copied in the data set Massive Atomic Diversity"}, "ground_state": {"method": "r²SCAN", "program": "our DFT code", "energy_above_hull_meV_per_atom": 0, "magnetic_order": "none"}, "notes_on_the_results": {"notes": ["The highest energy at which Ba 5p holds most of the states is −9.94 eV, and the next band begins 4.00 eV above that."]}, "run_times": {"this_property": ["Our DFT code, r²SCAN single point with density of states, 2 runs (10 atoms, 6×6×6 k-mesh, 12×12×12 k-mesh for the density of states): 5 to 7 s each on 16 vCPUs (AMD EPYC).", "Of these, the runs added for the analysis of the shells used 80 vCPU-seconds.", "Of these, the runs added for the analysis of the band edges used 1.9 vCPU-minutes."]}}